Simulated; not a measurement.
{"formula": "Ba6Bi3Sb", "space_group": "P2_1/c", "property": "Bader charges", "method": {"name": "r²SCAN+rVV10, with Bader's analysis of the density", "program": "our DFT code", "known_error": "In our tests on over 100 crystals, our DFT code's and VASP's mean charges of an element differed by 0.01 e in the median, and by about 0.3 e at most, in perchlorates, where our DFT code's match a calculation with all the electrons."}, "notes": ["A Bader charge is not an oxidation state: in a salt it's usually smaller, and in an alloy it also counts how the atoms share the space.", "Our own script averages the atoms' charges, and gives any maximum of the density on a bond between two like atoms of a non-metal or metalloid to those atoms.", "The values leave out spin–orbit coupling.", "The remaining notes are on the crystal's structure and ground state.", "The ground state's two gaps alone don't show whether spin–orbit coupling has inverted the bands.", "Without spin–orbit coupling, the gap in r²SCAN+rVV10 of a compound of Pb, Bi or Po can be far wider than the real one, as it is in PbTe and Bi₂Te₃.", "With spin–orbit coupling a gap in r²SCAN+rVV10 is usually too narrow, unless the bands are inverted, so it needn't be nearer the real one than the gap without."], "structure": {"cell": {"a": 8.68, "b": 9.332, "c": 14.899, "beta": 125.49}, "sites": [["Ba", "4e", 0.1108, 0.1832, 0.4275], ["Ba", "4e", 0.2457, 0.6869, 0.4255], ["Ba", "4e", 0.4102, 0.0845, 0.2517], ["Bi", "2a", 0, 0, 0], ["Bi", "4e", 0.2209, 0.0826, 0.7493], ["Sb", "2d", 0.5, 0, 0.5]], "relaxed_in": "r²SCAN+rVV10", "starting_structure": "a calculated one from the Alexandria database"}, "values": {"mean_charges_e": {"Ba": 1.26, "Bi": -1.88, "Sb": -1.91}, "mean_basin_volumes_Å3": {"Ba": 35.8, "Bi": 71.1, "Sb": 63.1}}, "ground_state": {"method": "r²SCAN+rVV10", "program": "our DFT code", "energy_above_hull_meV_per_atom": 89, "magnetic_order": "none"}, "run_times": {"this_property": ["Our DFT code, r²SCAN+rVV10 single point with Bader charges (20 atoms, 48 k-points): 33 s on 16 vCPUs (AMD EPYC)."]}}